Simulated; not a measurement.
{"film": "amorphous In–Ga–Zn oxide (In:Ga:Zn = 4:2:3)", "defect": "two H in an oxygen vacancy", "method": "Plane-wave PAW DFT in VASP 6.6.1, with the potentials In_d, Ga_d_GW, Zn, O and H, at 450 eV, in a periodic amorphous cell of about 72 metal atoms, made self-consistent at the one k-point (¼, ¼, ¼). Each run begins with a rough one in PBEsol, which in a charged cell gives a BRMIX warning, as it starts from neutral atoms. Every run is a single point at a structure that r²SCAN relaxed in our DFT code, in a cell that a learned potential had quenched. A defect's structure is a minimum from a search about one site. It needn't be the lowest there, nor its charge the stable one. The cell has one defect for about 100 O, and a uniform background cancels any charge. Its O are matched to the perfect film's by the least movement, which also names any vacant site, and a distance from the defect is from the nearest of that site and its H. r²SCAN and LAK are meta-GGAs, and HSE06 is a screened hybrid. A quadrupole coupling, as NMR sees it, is C_Q = eQV_zz/h, where V_zz is the largest principal value in size of the electric field gradient at the nucleus, with the atoms at rest and no spin. η is that tensor's asymmetry, from 0 to 1, and near 1 the sign of C_Q means little. Q is 2.85783 for ²H, −25.58 for ¹⁷O, 772 for ¹¹⁵In, 107 for ⁷¹Ga and 122 for ⁶⁷Zn, in mb (Pyykkö, Mol. Phys. 116, 1328, 2018), the last good to 8%. The cores are frozen, so their polarisation is left out. The atoms described are any H, any hydroxyl's O, the nearest metal to any H on metal and, where electrons are trapped, the nearby metal or pair of metals whose spheres gain most s electrons in r²SCAN. Beside an H, those must also match the metals that hold the electrons in our DFT code. If that leaves no O or no metal, the most changed one is added, which is that within 4 Å whose 1s level the defect moves most, up or down. In, Ga and Zn count as bonded to O within 2.65, 2.35 and 2.5 Å, and to H within 2.45, 2.2 and 2.25, and H to O within 1.3.", "film's_making": "The film is modelled by 6 cubic, periodic and stoichiometric cells of 168 atoms, with no surface and no hydrogen of their own. A learned potential cooled each from a melt, at 10 K/ps from 1,900 to 700 K, at no pressure. 2 more of this film's cells were dropped for beginning to crystallise. r²SCAN relaxed the cells to zero pressure, though a cube keeps a shear stress of about 1 GPa, and aged them: it put a vacancy (neutral, and +2) or a proton at each O, or a hydride beside each metal atom, relaxed, undid that and relaxed again, and kept any form that was over 0.04 eV lower with no O–O or metal–metal bond. A wider search can still find lower ones. A sputtered or ALD film isn't made so, and its structure may differ.", "known_errors": "Against PySCF's r²SCAN with all electrons in 11 small molecules, the gradients at In, Ga and Zn were on average 10 to 12% too small with the usual potentials, and 2 to 4% with semicore ones, which free the next s and p shells. With either they were about 4% too small at O, and 3% too large at H. In four cells of amorphous InGaZnO₄, semicore potentials raised In's by 10%, Ga's by 9% and Zn's by 4%. No value here is corrected for that. In five defects' cells with the usual potentials, a cutoff of 600 eV or four k-points moved an element's in r²SCAN by under 1% on average. No larger cell was tried, and no second code has repeated a film.", "lab_check": "Against seven measured couplings of Zn, Ga and O in crystalline oxides and hydroxides, r²SCAN's median miss was 20%, which misses our bar of 15%, LAK's 20% and HSE06's 18%. r²SCAN's were 20 to 26% too small at three Ga, 43% at the one Zn, and up to 17% too large at three O. With semicore potentials, which we tried afterwards, its median miss was 18%. We found none at In or H, or in a film.", "series": "Quadrupole couplings: pairs of H in oxygen vacancies in amorphous In–Ga–Zn oxide (In:Ga:Zn = 4:2:3)", "cell": {"name": "cell 5, site 72", "atoms_with_no_defect": "In32 Ga16 Zn24 O96", "side_Å": 12.91, "film's_density_g/cm³": 6.04}, "charge": "0", "hydrogen_is": "two H on metals", "metals_about_the_vacant_site_in_the_perfect_film": "In3", "atoms_within_4_Å_of_the_defect_or_described_below,_by_their_numbers_in_this_cell,_xyz_in_Å": "the vacant site: -0.63 1.31 0.40; H 167: 0.00 0.00 0.00; H 168: -1.57 1.78 0.88; In 12: 1.49 1.13 -0.06; In 1: -1.20 0.06 1.70; In 11: -1.35 3.49 0.09; Zn 67: -1.10 -1.51 -1.10; O 83: 0.76 3.17 -0.32; O 100: -1.19 1.62 3.31; O 111: -2.44 -0.74 0.22; O 138: -2.80 2.54 -1.25; O 122: 2.58 -0.58 0.47; Zn 62: -2.99 0.62 -1.14; O 124: 0.55 -0.52 2.71; O 115: -0.61 4.28 2.01; O 116: 1.22 1.38 -2.27; O 130: -1.64 -0.12 -2.42; O 120: 2.00 2.08 1.85; O 75: 0.40 -2.41 -1.98; In 18: 0.56 2.89 3.09; Ga 36: -0.24 0.70 -3.20; O 137: -2.98 4.76 0.78; O 142: 0.45 -3.20 0.79; Ga 41: -2.23 5.00 2.49; O 86: -5.27 1.87 0.58; In 21: 2.61 -0.87 2.53; In 4: 0.66 3.50 -2.39; Zn 66: -5.10 1.25 2.34; Zn 71: 1.64 -3.45 -0.73; O 127: -1.12 4.60 -1.78; In 24: -2.61 2.41 4.61; O 143: -3.38 4.03 3.54; O 164: -2.11 -1.02 3.63", "nuclei": [{"nucleus": "²H of atom 167", "is": "an H on metal", "neighbours_(and_how_many_O_each_metal_has)": "In at 1.87 Å (5 O), In at 2.08 Å (4 O), Zn at 2.17 Å (4 O); nearest O at 2.56 and 2.69 Å", "C_Q_MHz": {"r²SCAN": 0.043, "LAK": 0.045, "HSE06": 0.044}, "η": {"r²SCAN": 0.63, "LAK": 0.64, "HSE06": 0.66}}, {"nucleus": "²H of atom 168", "is": "an H on metal", "neighbours_(and_how_many_O_each_metal_has)": "In at 1.89 Å (5 O), In at 1.93 Å (4 O); nearest O at 2.46 and 2.58 Å", "C_Q_MHz": {"r²SCAN": 0.068, "LAK": 0.071, "HSE06": 0.07}, "η": {"r²SCAN": 0.04, "LAK": 0.05, "HSE06": 0.04}}, {"nucleus": "¹⁷O of atom 83", "is": "the most changed O within 4 Å", "neighbours_(and_how_many_O_each_metal_has)": "In at 2.10 Å (5 O), In at 2.18 Å (5 O), In at 2.18 Å (5 O), In at 2.52 Å (6 O)", "from_the_defect_Å": 2.43, "in_the_perfect_film": "In at 2.09 Å (5 O), In at 2.21 Å (6 O), In at 2.27 Å (6 O), In at 2.28 Å (6 O)", "moved_from_there_Å": 0.38, "in_the_perfect_film_in_r²SCAN": {"C_Q_MHz": -2.54, "η": 0.64}, "C_Q_MHz": {"r²SCAN": 2.26, "LAK": 2.14, "HSE06": 2.37}, "η": {"r²SCAN": 0.66, "LAK": 0.7, "HSE06": 0.68}}, {"nucleus": "¹¹⁵In of atom 12", "is": "the nearest metal to an H on metal", "neighbours": "O at 2.10, 2.18, 2.20, 2.24 and 2.27 Å; H at 1.87 Å; nearest metal In at 2.98 Å", "from_the_defect_Å": 1.87, "in_the_perfect_film": "O at 2.10, 2.10, 2.17, 2.21, 2.21 and 2.32 Å; nearest metal In at 2.93 Å", "moved_from_there_Å": 0.16, "in_the_perfect_film_in_r²SCAN": {"C_Q_MHz": -143, "η": 0.27}, "C_Q_MHz": {"r²SCAN": 175, "LAK": 174, "HSE06": 181}, "η": {"r²SCAN": 0.51, "LAK": 0.5, "HSE06": 0.53}}, {"nucleus": "¹¹⁵In of atom 11", "is": "the nearest metal to an H on metal", "neighbours": "O at 2.18, 2.18, 2.19, 2.19 and 2.20 Å; H at 1.89 Å; nearest metal Ga at 2.97 Å", "from_the_defect_Å": 1.89, "in_the_perfect_film": "O at 2.14, 2.14, 2.17, 2.19, 2.27 and 2.34 Å; nearest metal Ga at 2.99 Å", "moved_from_there_Å": 0.2, "in_the_perfect_film_in_r²SCAN": {"C_Q_MHz": -168, "η": 0.7}, "C_Q_MHz": {"r²SCAN": 76, "LAK": 74, "HSE06": 77}, "η": {"r²SCAN": 0.89, "LAK": 0.9, "HSE06": 0.95}}], "other_atoms_within_4_Å": {"columns": "the atom (and its neighbours), its distance from the defect in Å, C_Q in MHz in the perfect film in r²SCAN, the same here in r²SCAN, LAK and HSE06, and η here in r²SCAN", "rows": ["In 1 (4 O and 2 H, was 5 O) 1.89 306 -264 -262 -282 0.57", "Zn 67 (4 O and 1 H, was 4 O) 2.17 28.9 23.8 24.3 24.4 0.72", "O 100 (In4) 2.46 2.54 3.25 3.09 3.33 0.62", "O 111 (InZn3) 2.56 -2.02 -2.32 -2.21 -2.44 0.17", "O 138 (In2Zn2) 2.58 1.93 1.99 1.91 2.07 0.43", "O 122 (In2Ga) 2.69 4.75 5.07 4.66 5.33 0.51", "Zn 62 (4 O) 2.73 -18.5 -15.1 -15.4 -15.8 0.36", "O 124 (In3) 2.82 4.95 5.07 4.67 5.36 0.92", "O 115 (In2Ga) 2.90 3.78 3.48 3.28 3.64 0.52", "O 116 (In2GaZn) 2.93 2.49 2.54 2.43 2.62 0.76", "O 130 (GaZn2, was GaZn3) 2.93 -3.89 -3.97 -3.77 -4.12 0.57", "O 120 (In3) 3.10 -3.19 3.63 3.34 3.84 0.90", "O 75 (In2Zn2) 3.14 1.88 1.95 1.77 2.04 0.60", "In 18 (5 O) 3.26 -105 -87 -86 -94 0.71", "Ga 36 (4 O) 3.28 -15.8 -16.9 -17.1 -17.8 0.99", "O 137 (InGa2) 3.31 5.41 5.44 5.04 5.66 0.40", "O 142 (GaZn2) 3.33 3.90 4.09 3.85 4.20 0.91", "Ga 41 (4 O) 3.66 13.0 16.7 16.8 17.3 0.21", "O 86 (In2Zn) 3.72 4.89 4.80 4.39 5.05 0.59", "In 21 (5 O) 3.74 333 326 323 346 0.19", "In 4 (5 O) 3.77 -224 -228 -225 -242 0.30", "Zn 66 (4 O) 3.86 -29.3 -29.3 -29.5 -31.0 0.38", "Zn 71 (4 O) 3.89 16.1 15.5 15.8 15.8 0.68", "O 127 (In2GaZn) 3.90 -3.09 -3.04 -2.90 -3.16 0.42", "In 24 (5 O) 3.92 -204 -187 -187 -199 0.58", "O 143 (InGa2) 3.93 4.92 5.37 4.98 5.59 0.20", "O 164 (In2GaZn) 3.96 -2.33 2.40 2.28 2.51 0.81"]}, "run_times": ["r²SCAN ground state, with core levels and field gradients, in VASP, 2 runs (168 to 169 atoms): 657 to 796 s each on 16 vCPUs (AMD EPYC, Intel Xeon).", "LAK ground state, with core levels and field gradients, in VASP (169 atoms): 597 s on 16 vCPUs (Intel Xeon).", "HSE06 ground state, with core levels and field gradients, in VASP (169 atoms): 3,426 s on 16 vCPUs (AMD EPYC)."]}